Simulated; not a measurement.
{"formula": "Sb2S6O21", "space_group": "P-1", "property": "point defect", "of": {"defect": "N on O's site", "site": ["O", "2i", 0.3799, 0.092, 0.0929]}, "method": {"name": "r²SCAN+rVV10 supercell at one k-point, searched from several starting structures in PBEsol, relaxed in VASP, given its energies by single points in our DFT code, corrected for its size, and set against HSE06's band edges", "program": "VASP 6.6.1 for the supercells' structures, with our DFT code for their energies, our DFT code for the band edges and the permittivity, and pydefect 0.10.1 for the correction", "known_error": "Twenty-four acceptors' levels were 0.26 eV from measured ones on average, and mostly too deep; formation energies were 0.5 eV off for Schottky and Frenkel pairs, nearly all in halides, and a like calculation of neutral oxygen vacancies was 0.8 eV off. All those tests but the oxygen vacancies' had VASP's energies for the supercells, and not our DFT code's. The cells weren't relaxed again in our DFT code, which would usually change the energies only slightly. A capture's relaxation and emission peak are more sensitive to that."}, "notes": ["The remaining notes are on the crystal's structure and ground state.", "The gap in r²SCAN+rVV10 is typically 20 to 30% too narrow, by our tests.", "With spin–orbit coupling a gap in r²SCAN+rVV10 is usually too narrow, so it needn't be nearer the real one than the gap without."], "caution": "Some of these results are doubtful; see the notes after them.", "values": {"host_band_gap_eV": 5.97, "stable_charges": null, "transition_levels": [{"charges": "+1/0", "above_valence_band_eV": null, "below_conduction_band_eV": null}, {"charges": "0/-1", "above_valence_band_eV": null, "below_conduction_band_eV": null}], "formation_energy_with_fermi_level_at_valence_band_top_eV": {"+1": null, "0": 3.42, "-1": 4.81}, "formation_energy_with_fermi_level_in_mid_gap_eV": 1.83, "growth_for_these_energies": {"favours_the_defect": "most", "chemical_potentials_from_elements_at_0_K_eV": {"N": -1.03, "O": -1.57}, "in_equilibrium_with": ["N₂ gas at 1000 K and 1 bar", "solid Sb₂(SO₄)₃ from OQMD", "solid SO₂ from the Materials Project"]}, "unpaired_electrons": {"+1": null, "0": 1, "-1": 0}, "capture_of_a_carrier": {"charge_before": 0, "captures": "electron", "zero_phonon_line_eV": 4.58, "relaxation_energy_eV": 1.88, "mean_phonon_energy_meV": 81, "huang_rhys_factor": null, "classical_barrier_to_nonradiative_capture_eV": 0.97, "emission_peak_if_radiative_eV": 2.7, "emission_width_at_300_K_eV": 0.96}}, "structure": {"cell": {"a": 6.625, "b": 9.602, "c": 12.172, "alpha": 87.78, "beta": 83.79, "gamma": 83.77}, "sites": [["Sb", "2i", 0.211, 0.4079, 0.2856], ["Sb", "2i", 0.2356, 0.0819, 0.7436], ["S", "2i", 0.0878, 0.3231, 0.9243], ["S", "2i", 0.1097, 0.7005, 0.4563], ["S", "2i", 0.2863, 0.0247, 0.2078], ["S", "2i", 0.3464, 0.4357, 0.7556], ["S", "2i", 0.4301, 0.8091, 0.9096], ["S", "2i", 0.4722, 0.7721, 0.5469], ["O", "2i", 0.0026, 0.2937, 0.4357], ["O", "2i", 0.0548, 0.3405, 0.0404], ["O", "2i", 0.0667, 0.6255, 0.1454], ["O", "2i", 0.0818, 0.8239, 0.3876], ["O", "2i", 0.0891, 0.5694, 0.4009], ["O", "2i", 0.1129, 0.9655, 0.176], ["O", "2i", 0.1753, 0.1752, 0.8983], ["O", "2i", 0.2331, 0.5619, 0.7216], ["O", "2i", 0.2485, 0.1334, 0.2879], ["O", "2i", 0.272, 0.8993, 0.8556], ["O", "2i", 0.287, 0.4109, 0.8865], ["O", "2i", 0.299, 0.311, 0.7024], ["O", "2i", 0.3269, 0.8427, 0.6272], ["O", "2i", 0.3511, 0.6753, 0.4738], ["O", "2i", 0.3797, 0.7828, 0.0238], ["O", "2i", 0.3799, 0.092, 0.0929], ["O", "2i", 0.4093, 0.1442, 0.5287], ["O", "2i", 0.4009, 0.3499, 0.4057], ["O", "2i", 0.4305, 0.562, 0.2495], ["O", "2i", 0.448, 0.9139, 0.2375], ["O", "2i", 0.4889, 0.311, 0.1562]], "relaxed_in": "r²SCAN+rVV10", "starting_structure": "a measured one from the Crystallography Open Database"}, "ground_state": {"method": "r²SCAN+rVV10", "program": "our DFT code", "energy_above_hull_meV_per_atom": 0, "magnetic_order": "none"}, "notes_on_the_results": {"notes": ["Charges from +1 to −1 were calculated, in a supercell of 116 atoms whose images lie 11.1 Å apart. There, at one mean-value k-point, away from Γ, VASP relaxed eleven defect structures with PBEsol, and then, with r²SCAN+rVV10, the best at each charge that the defect held. A relaxation stops, often at its first step in the second functional, once it is predicted to gain under 4 meV more in the first or 8 meV in the second, and that gain is counted. One that runs out of steps may have up to 50 meV left. The size correction (after Kumagai and Oba) uses a static permittivity of 7 to 22 by axis. Of three sites it is on the one that is lowest at a charge of −1, by 0.93 and 1.19 eV in PBEsol. Its other charges were started only there, and on another site its levels may differ. Of the 21 sites that O has, only three were calculated.", "Aligned by the mean electrostatic potential, HSE06's valence-band top lies 0.66 eV below r²SCAN+rVV10's, and its conduction-band bottom 0.37 eV above r²SCAN+rVV10's, whose gap is 4.95 eV with the supercell's settings. These values leave out spin–orbit coupling, which narrows the ground state's gap by 0.16 eV. Unless it is said below, a deep level stays put while those edges move, so its depth changes by that edge's shift.", "The formation energies and levels are from single points in our DFT code with r²SCAN+rVV10, at the same k-point, on the structures that VASP relaxed: the perfect cell's and the defect's at charges of +1, 0 and −1. The elements' energies are our DFT code's too, as the chemical potentials are. The structures, the spins, the orbitals that decide which states count and the relaxation that follows a capture are VASP's. So are r²SCAN's own gap and band edges above, and the energy by which the perfect crystal traps a carrier, which therefore compares only roughly with the energies here.", "At a charge of −1, it has 2 S at 1.56 Å, where O had 2 S at 1.61 to 1.65 Å. At a charge of 0, with one unpaired electron and 64% of the atoms' spin on one N, it has 2 S at 1.66 Å, where O had 2 S at 1.61 to 1.65 Å. At a charge of +1, it has 1 O at 1.62 Å and 2 S at 1.66 to 1.75 Å, where O had 2 S at 1.61 to 1.65 Å, and lies 0.6 Å off the site.", "At a charge of 0 the defect can capture an electron from the conduction-band bottom, which frees 4.58 eV. The atoms then move, by 5.0 amu^½ Å in mass-weighted distance, and give 1.88 eV to phonons, so the emission peaks at 2.70 eV. Of that relaxation, 0.51 eV is the correction for the cell's size, mostly for the ions' polarisation beyond it. The motion and its forces are only those within the cell. By the forces that set off that motion, the phonons' mean energy is 81 meV, and so the Huang–Rhys factor is 23. That makes the band 0.92 eV wide at half its height in the cold, and 0.96 eV at 300 K. The two states' parabolas cross 0.97 eV up, which is the classical barrier to capture without light. Any error in HSE06's gap passes into these energies. Stiff modes rule the phonons' mean energy, and far softer ones the atoms' motion, so that Huang–Rhys factor can't be trusted. The electron is taken from its band's edge, though by this method it first traps itself in this crystal, by 2.63 eV, which would lower the zero-phonon line by as much. In our tests in GaN, this method's emission peaks were 0.15 to 0.9 eV too low.", "N₂ and O₂ are taken as no richer than at 1000 K and 1 bar, and all else is at 0 K. With the Fermi level less than 1.16 eV below the conduction-band bottom its energy is below zero, so it would form until it had pushed the Fermi level back.", "By this method, the last hole at a charge of +1 is bound hardly more deeply, if at all, than one that traps itself in the perfect crystal, which gains 1.20 eV with its self-interaction avoided. So it may belong or pass to the host, and that charge may not be stable. Only the nearest neighbours are listed, so longer bonds may be left out. HSE06 often makes so wide a gap too narrow, by a few tenths of an eV or, in the widest, by over 2 eV, so levels may lie further from one edge or both than is given, and one just inside the true gap may be missed. The edges' error also passes into the formation energies of charged states, and of those with a shallow or localised carrier.", "With two or more holes, this defect may have a lower structure than the search found, since the atoms around it can then bond or move in more ways than were tried. So the values that this is likeliest to change aren't given, and the others are for the structures that were found.", "The remaining notes are on the crystal's structure and ground state.", "The ground state's band edges weren't searched for again with spin–orbit coupling, so its gap with that may be too wide."]}, "run_times": {"this_property": ["Our DFT code, r²SCAN single point, 2 runs (58 atoms): 12 s (12 k-points) and 37 s (60 k-points) on 16 vCPUs (AMD EPYC).", "Our DFT code, r²SCAN single point with band energies, 3 runs (58 atoms): from 29 s (30 k-points, bands at 4 k-points) to 54 s (12 k-points, bands at 87 k-points) on 16 vCPUs (AMD EPYC), summing to 2.1 min.", "Our DFT code, HSE06 single point with band energies (58 atoms, 8 k-points, bands at 4 k-points): 6.4 min on 32 vCPUs (AMD EPYC).", "Our DFT code, r²SCAN DFPT Γ-point phonons, permittivity and Born charges with their ground state (58 atoms, 12 k-points, further k-points of its own for the field's response): 4.3 min on 16 vCPUs (AMD EPYC).", "pydefect, finite-size charge corrections, 12 runs: 2 to 4 s each on 4 vCPUs (AMD EPYC), summing to 32 s.", "Our DFT code, r²SCAN+rVV10 single point, 4 runs (116 atoms, 1 k-point): from 34 s (charged cell) to 62 s (spin-polarised) on 4 vCPUs (Intel Xeon), summing to 3.4 min.", "Our DFT code, r²SCAN+rVV10 single point with band energies (58 atoms, 30 k-points, bands at 4 k-points): 82 s on 4 vCPUs (Intel Xeon).", "Its runs, timed or not, include those on the perfect crystal, and any on an element, but not those behind its hull of competing phases."]}}